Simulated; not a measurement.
{"formula": "Pt12ZnSn3", "space_group": "P4/mmm", "property": "relaxed structure and formation energy", "method": {"name": "r²SCAN", "program": "our DFT code", "known_error": "On alloys and other crystals with few anions or none in our tests, it missed measured formation enthalpies by 0.05 eV per atom and volumes by 1.5% on average. Its competing phases and elements may have used any of our builds. Put on one zero, their energies agreed within 0.13 meV per atom in nine of ten, but about one magnetic run in fifty ended in another state."}, "notes": ["A learned potential took the relaxation's first steps, and DFT finished it. No distortion of lower symmetry was looked for, except any that an order of spins or orbitals brings, so the crystal may be unstable against one.", "The values with spin–orbit coupling rest on a further run, with no atom moved. All the others leave it out. In our tests on six compounds, our DFT code and VASP differed by 0.01 eV per atom on average in the coupling's effect on the formation energy.", "The hull is built from a list of measured and predicted phases of these elements, in the same method. Most of those were relaxed by a learned potential and then loosely by DFT, which in a few left the potential's cell as it was.", "In our tests the cohesive energies of 22 transition metals missed by 0.4 eV per atom on average, and a compound carries its elements' errors in proportion.", "The states at the Fermi level are averaged over about 0.1 eV.", "A label such as Pt1 counts that element's sites, in the structure's order.", "The formation energy is relative to fcc Pt, hcp Zn and grey Sn.", "Our list of phases has no other structure of this formula, so none was compared.", "r²SCAN puts grey tin, the reference for Sn, about 0.1 eV per atom too far below white tin, the metal (against the real difference in Mehl et al., arXiv:2010.07168). So a metal's formation energy can be about 0.1 eV too high for each Sn atom, as our fit to measured intermetallics also finds, with a wide scatter. That changes its energy above the hull only where elemental Sn is a competing phase."], "structure": {"cell": {"a": 3.992, "c": 15.975}, "sites": [["Pt", "1a", 0, 0, 0], ["Pt", "1b", 0, 0, 0.5], ["Pt", "2g", 0, 0, 0.2474], ["Pt", "4i", 0, 0.5, 0.1181], ["Pt", "4i", 0, 0.5, 0.3729], ["Zn", "1c", 0.5, 0.5, 0], ["Sn", "1d", 0.5, 0.5, 0.5], ["Sn", "2h", 0.5, 0.5, 0.2418]], "relaxed_in": "r²SCAN", "before_relaxation": {"source": "a calculated one from the Alexandria database", "space_group": "P4/mmm", "cell": {"a": 4.031, "c": 16.081}, "sites": [["Pt", "1a", 0, 0, 0], ["Pt", "1b", 0, 0, 0.5], ["Pt", "2g", 0, 0, 0.2475], ["Pt", "4i", 0, 0.5, 0.1181], ["Pt", "4i", 0, 0.5, 0.373], ["Zn", "1c", 0.5, 0.5, 0], ["Sn", "1d", 0.5, 0.5, 0.5], ["Sn", "2h", 0.5, 0.5, 0.242]]}}, "values": {"formation_energy_eV_per_atom": -0.393, "energy_above_hull_meV_per_atom": 0, "cohesive_energy_eV_per_atom": 5.36, "band_gap_eV": 0.0, "states_at_fermi_level_per_eV_per_atom": 0.47, "unenhanced_sommerfeld_coefficient_mJ_per_K2_per_mol_of_atoms": 1.1, "density_g_per_cm3": 18.02, "volume_Å3_per_atom": 15.91, "magnetic_order": "none", "formation_energy_with_spin_orbit_eV_per_atom": -0.359, "band_gap_with_spin_orbit_eV": 0.0, "states_at_fermi_level_with_spin_orbit_per_eV_per_atom": 0.37, "dimensions_of_bonding": 3, "is_polar": false, "nearest_neighbours_Å": {"Pt–Pt": 2.75, "Pt–Zn": 2.75, "Pt–Sn": 2.81}, "neighbours": {"Pt1": "8 Pt at 2.75 Å and 4 Zn at 2.82 Å [cuboctahedron]", "Pt2 and Pt3": "4 Sn at 2.82 Å and 8 Pt at 2.83 to 2.87 Å [cuboctahedron]", "Pt4": "8 Pt (2 at 2.75, 4 at 2.82 and 2 at 2.87 Å), 2 Zn at 2.75 Å and 2 Sn at 2.81 Å [cuboctahedron]", "Pt5": "8 Pt (4 at 2.82, 2 at 2.83 and 2 at 2.85 Å) and 4 Sn (2 at 2.85 and 2 at 2.89 Å) [cuboctahedron]", "Zn": "12 Pt (8 at 2.75 and 4 at 2.82 Å) [cuboctahedron]", "Sn1 and Sn2": "12 Pt at 2.81 to 2.89 Å [cuboctahedron]"}, "shortest_distances_of_other_pairs_Å": {"Zn–Sn": 3.86, "Zn–Zn": 3.99, "Sn–Sn": 3.99}, "lowest_mixture_of_other_formulas": [{"formula": "Pt15ZnSn4", "space_group": "P4/mmm", "share_of_atoms": 0.625, "formation_energy_eV_per_atom": -0.394, "structure_is_by_analogy": true}, {"formula": "Pt9ZnSn2", "space_group": "P4/mmm", "share_of_atoms": 0.375, "formation_energy_eV_per_atom": -0.39, "structure_is_from": "Alexandria"}], "energy_above_that_mixture_meV_per_atom": -1}, "notes_on_the_results": {"notes": ["The relaxed crystal is itself among the listed phases, one from Alexandria.", "No lower state came from starting with parallel or opposed spins."]}, "run_times": {"relaxation_and_ground_state": ["The learned potential PET-MAD, first guess at the structure, which DFT may not use (16 atoms): 10 s on 4 vCPUs (Intel Xeon).", "Our DFT code, r²SCAN single point, 3 runs (16 atoms): from 21 s (32 k-points, spin-polarised) to 23 s (196 k-points, light settings) on 4 vCPUs (Intel Xeon), summing to 67 s.", "Our DFT code, r²SCAN single point, 9 runs: from 13 s (16 atoms, 243 k-points, spin-polarised, light settings) to 24 s (32 atoms, 98 k-points, spin-polarised, light settings) on 16 vCPUs, summing to 2.6 min.", "Our DFT code, r²SCAN relaxation (16 atoms, 196 k-points, 4 steps): 13 s on 16 vCPUs (AMD EPYC).", "Our DFT code, r²SCAN single point with band energies (16 atoms, 196 k-points, bands at 111 k-points): 15 s on 16 vCPUs (AMD EPYC).", "Our DFT code, r²SCAN single point with density of states (16 atoms, 98 k-points, 784-point k-mesh for the density of states): 13 s on 16 vCPUs (AMD EPYC).", "Our DFT code, r²SCAN+SOC single point with density of states (16 atoms, 98 k-points, 784-point k-mesh for the density of states): 47 s on 16 vCPUs (AMD EPYC).", "Together these used 70 vCPU-minutes."]}}